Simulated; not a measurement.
{"material": "amorphous Zn₀.₆Al₀.₄O₁.₂ on GaN", "family": "amorphous insulators on GaN and silicon carbide", "design": {"channel": "GaN", "host": "Zn", "guest": "Al", "share": 0.4, "nitrogen": 0}, "what": "one periodic stack of amorphous Zn₀.₆Al₀.₄O₁.₂ and GaN(0001), with two interfaces", "formula": "Al26Ga120Zn39H18N120O87", "method": "Quenched from the melt with the learned potential PET-MAD, and partly relaxed in r²SCAN with the channel's inner planes held. The barriers use this stack's line-up, HSE06 edges for the channel, and dielectric-dependent PBE0 edges for the vibrating glass. The channel is two mirrored halves, whose backs are capped with hydrogen and face each other across a gap.", "check_against_measurements": {"summary": "Barriers for holes were compared with 18 photoemission values from three groups, mostly of simple oxides on GaN. A change of insulator within one group's values was 0.63 eV off, against 1.03 eV for predicting no change, but among the metal oxides alone it was hardly better than predicting no change. Barriers for electrons failed the same check (1.6 eV off, no better than no change), and oxynitrides, the interface's own dipole and the other properties are unchecked.", "properties": {"barrier for holes": {"bar": "missed, with an error in a change of 0.63 eV, where 0.5 was allowed and predicting no change gives 1.03", "least_change_taken_as_resolved": "0.65 eV"}}, "failed": {"barrier for electrons": "an error in a change of 1.63 eV, against a bar of 0.50 and 1.60 for predicting no change"}}, "known_limit": "Against 12 measured cases on GaN and SiC, ten of this method's conduction edges were within about 0.8 eV, as often high as low. MgO's was about 3 eV too low, and that of an oxide of Al and Ti 1.5 eV too high. So a change in the barrier for electrons between insulators was no better than predicting none.", "caveats": ["By our own rule, a cell is partly crystallised if its cations' strongest Bragg peak is over half a perfect crystal's. Glassy ones have 0.15 to 0.4 of it, and some lie between.", "The hybrid's gaps of these glasses can miss those of real films by about 2 eV either way. Silica's is 9.9 eV against a measured 8.9 (Afanas'ev and Stesmans, 2000), and MgO's barriers on GaN are 2.3 eV for holes and 0.1 for electrons, against a measured 1.2 and 2.8 (Supardan and colleagues, 2019)."], "against_photoemission": "This very pair wasn't compared. In the check's ZnO on GaN, the barrier for holes is 0.71 eV below one group's measured value. This design may miss by another amount.", "quench_ps": 14.1, "partly_crystallised": false, "strongest_bragg_peak_of_the_cations": 0.249, "barriers_ev": {"electrons": 0.424, "holes": 1.157}, "r2scan_gap_at_one_k_point_ev": 1.635, "largest_force_left_ev_angstrom": 0.108, "structure_from_learned_potential": {"lattice_angstrom": [[9.567, 5.524, 0.0], [-9.567, 5.524, 0.0], [0.0, 0.0, 48.764]], "sites_fractional": [["Ga", 0.0077, 0.5027, 0.5744], ["Ga", 0.1611, 0.8317, 0.5767], ["Ga", 0.9983, 0.9987, 0.5751], ["Ga", 0.1693, 0.3299, 0.5758], ["Ga", 0.3329, 0.6634, 0.5749], ["Ga", 0.3423, 0.1676, 0.5763], ["Ga", 0.5074, 0.4965, 0.5743], ["Ga", 0.6664, 0.8343, 0.5727], ["Ga", 0.5001, 0.9945, 0.5783], ["Ga", 0.678, 0.3368, 0.5751], ["Ga", 0.8342, 0.6684, 0.5737], ["Ga", 0.8389, 0.1713, 0.5765], ["N", 0.1714, 0.6716, 0.5619], ["N", 0.3348, 0.997, 0.5639], ["N", 0.1717, 0.1643, 0.5634], ["N", 0.337, 0.496, 0.5627], ["N", 0.4983, 0.8319, 0.5617], ["N", 0.5073, 0.3309, 0.5617], ["N", 0.6671, 0.6666, 0.5611], ["N", 0.8339, 0.0031, 0.5619], ["N", 0.6667, 0.1634, 0.5637], ["N", 0.8397, 0.5033, 0.5617], ["N", 0.9987, 0.8342, 0.5612], ["N", 0.0063, 0.3344, 0.562], ["Ga", 0.1675, 0.668, 0.5222], ["Ga", 0.3337, 0.9992, 0.5233], ["Ga", 0.1677, 0.1664, 0.5227], ["Ga", 0.3336, 0.4994, 0.5224], ["Ga", 0.4992, 0.8336, 0.5221], ["Ga", 0.5007, 0.3325, 0.522], ["Ga", 0.6666, 0.6665, 0.5215], ["Ga", 0.8338, 0.0011, 0.522], ["Ga", 0.6661, 0.1653, 0.523], ["Ga", 0.8341, 0.5003, 0.5219], ["Ga", 0.0003, 0.8337, 0.5218], ["Ga", 0.0008, 0.3332, 0.5222], ["N", 0.0, 0.5, 0.509], ["N", 0.1667, 0.8333, 0.509], ["N", 0.0, 0.0, 0.509], ["N", 0.1667, 0.3333, 0.509], ["N", 0.3333, 0.6667, 0.509], ["N", 0.3333, 0.1667, 0.509], ["N", 0.5, 0.5, 0.509], ["N", 0.6667, 0.8333, 0.509], ["N", 0.5, 0.0, 0.509], ["N", 0.6667, 0.3333, 0.509], ["N", 0.8333, 0.6667, 0.509], ["N", 0.8333, 0.1667, 0.509], ["Ga", 0.0, 0.5, 0.4689], ["Ga", 0.1667, 0.8333, 0.4689], ["Ga", 0.0, 0.0, 0.4689], ["Ga", 0.1667, 0.3333, 0.4689], ["Ga", 0.3333, 0.6667, 0.4689], ["Ga", 0.3333, 0.1667, 0.4689], ["Ga", 0.5, 0.5, 0.4689], ["Ga", 0.6667, 0.8333, 0.4689], ["Ga", 0.5, 0.0, 0.4689], ["Ga", 0.6667, 0.3333, 0.4689], ["Ga", 0.8333, 0.6667, 0.4689], ["Ga", 0.8333, 0.1667, 0.4689], ["N", 0.1667, 0.6667, 0.4557], ["N", 0.3333, 1.0, 0.4557], ["N", 0.1667, 0.1667, 0.4557], ["N", 0.3333, 0.5, 0.4557], ["N", 0.5, 0.8333, 0.4557], ["N", 0.5, 0.3333, 0.4557], ["N", 0.6667, 0.6667, 0.4557], ["N", 0.8333, 1.0, 0.4557], ["N", 0.6667, 0.1667, 0.4557], ["N", 0.8333, 0.5, 0.4557], ["N", 0.0, 0.8333, 0.4557], ["N", 1.0, 0.3333, 0.4557], ["Ga", 0.1667, 0.6667, 0.4156], ["Ga", 0.3333, 1.0, 0.4156], ["Ga", 0.1667, 0.1667, 0.4156], ["Ga", 0.3333, 0.5, 0.4156], ["Ga", 0.5, 0.8333, 0.4156], ["Ga", 0.5, 0.3333, 0.4156], ["Ga", 0.6667, 0.6667, 0.4156], ["Ga", 0.8333, 1.0, 0.4156], ["Ga", 0.6667, 0.1667, 0.4156], ["Ga", 0.8333, 0.5, 0.4156], ["Ga", 0.0, 0.8333, 0.4156], ["Ga", 1.0, 0.3333, 0.4156], ["N", 0.0, 0.5, 0.4025], ["N", 0.1667, 0.8333, 0.4025], ["N", 0.0, 0.0, 0.4025], ["N", 0.1667, 0.3333, 0.4025], ["N", 0.3333, 0.6667, 0.4025], ["N", 0.3333, 0.1667, 0.4025], ["N", 0.5, 0.5, 0.4025], ["N", 0.6667, 0.8333, 0.4025], ["N", 0.5, 0.0, 0.4025], ["N", 0.6667, 0.3333, 0.4025], ["N", 0.8333, 0.6667, 0.4025], ["N", 0.8333, 0.1667, 0.4025], ["Ga", 0.0, 0.5, 0.3623], ["Ga", 0.1667, 0.8333, 0.3623], ["Ga", 0.0, 0.0, 0.3623], ["Ga", 0.1667, 0.3333, 0.3623], ["Ga", 0.3333, 0.6667, 0.3623], ["Ga", 0.3333, 0.1667, 0.3623], ["Ga", 0.5, 0.5, 0.3623], ["Ga", 0.6667, 0.8333, 0.3623], ["Ga", 0.5, 0.0, 0.3623], ["Ga", 0.6667, 0.3333, 0.3623], ["Ga", 0.8333, 0.6667, 0.3623], ["Ga", 0.8333, 0.1667, 0.3623], ["N", 0.1667, 0.6667, 0.3492], ["N", 0.3333, 1.0, 0.3492], ["N", 0.1667, 0.1667, 0.3492], ["N", 0.3333, 0.5, 0.3492], ["N", 0.5, 0.8333, 0.3492], ["N", 0.5, 0.3333, 0.3492], ["N", 0.6667, 0.6667, 0.3492], ["N", 0.8333, 1.0, 0.3492], ["N", 0.6667, 0.1667, 0.3492], ["N", 0.8333, 0.5, 0.3492], ["N", 0.0, 0.8333, 0.3492], ["N", 1.0, 0.3333, 0.3492], ["H", 0.3333, 1.0, 0.3283], ["H", 0.1667, 0.1667, 0.3283], ["H", 0.3333, 0.5, 0.3283], ["H", 0.5, 0.8333, 0.3283], ["H", 0.6667, 0.6667, 0.3283], ["H", 0.6667, 0.1667, 0.3283], ["H", 0.8333, 0.5, 0.3283], ["H", 0.0, 0.8333, 0.3283], ["H", 1.0, 0.3333, 0.3283], ["Ga", 0.9986, 0.5039, 0.0014], ["Ga", 0.1689, 0.8383, 0.9995], ["Ga", 0.9975, 0.9977, 0.0004], ["Ga", 0.1658, 0.3345, 0.9997], ["Ga", 0.3326, 0.6702, 0.001], ["Ga", 0.3311, 0.1667, 0.0009], ["Ga", 0.5008, 0.5028, 0.0016], ["Ga", 0.6664, 0.8397, 0.0018], ["Ga", 0.5021, 0.0032, 0.0011], ["Ga", 0.667, 0.3342, 0.0014], ["Ga", 0.8327, 0.667, 0.0002], ["Ga", 0.8363, 0.1671, 0.9987], ["N", 0.1671, 0.6706, 0.0132], ["N", 0.3343, 0.0025, 0.0138], ["N", 0.1636, 0.1674, 0.0127], ["N", 0.3319, 0.5011, 0.013], ["N", 0.498, 0.8341, 0.014], ["N", 0.4987, 0.3346, 0.0134], ["N", 0.6669, 0.6706, 0.0131], ["N", 0.8349, 0.0026, 0.0139], ["N", 0.6716, 0.169, 0.013], ["N", 0.8318, 0.5016, 0.0144], ["N", 0.0, 0.8325, 0.013], ["N", 0.0006, 0.3363, 0.0124], ["Ga", 0.1668, 0.6676, 0.0533], ["Ga", 0.3333, 1.0, 0.0535], ["Ga", 0.1661, 0.1668, 0.0531], ["Ga", 0.3328, 0.4999, 0.0534], ["Ga", 0.4997, 0.8334, 0.0538], ["Ga", 0.4999, 0.3332, 0.0536], ["Ga", 0.6673, 0.6673, 0.0534], ["Ga", 0.834, 0.0009, 0.0535], ["Ga", 0.668, 0.167, 0.0532], ["Ga", 0.8332, 0.5004, 0.0538], ["Ga", 0.0002, 0.833, 0.0531], ["Ga", 0.9998, 0.3333, 0.0529], ["N", 0.0, 0.5, 0.0664], ["N", 0.1667, 0.8333, 0.0664], ["N", 0.0, 0.0, 0.0664], ["N", 0.1667, 0.3333, 0.0664], ["N", 0.3333, 0.6667, 0.0664], ["N", 0.3333, 0.1667, 0.0664], ["N", 0.5, 0.5, 0.0664], ["N", 0.6667, 0.8333, 0.0664], ["N", 0.5, 0.0, 0.0664], ["N", 0.6667, 0.3333, 0.0664], ["N", 0.8333, 0.6667, 0.0664], ["N", 0.8333, 0.1667, 0.0664], ["Ga", 0.0, 0.5, 0.1065], ["Ga", 0.1667, 0.8333, 0.1065], ["Ga", 0.0, 0.0, 0.1065], ["Ga", 0.1667, 0.3333, 0.1065], ["Ga", 0.3333, 0.6667, 0.1065], ["Ga", 0.3333, 0.1667, 0.1065], ["Ga", 0.5, 0.5, 0.1065], ["Ga", 0.6667, 0.8333, 0.1065], ["Ga", 0.5, 0.0, 0.1065], ["Ga", 0.6667, 0.3333, 0.1065], ["Ga", 0.8333, 0.6667, 0.1065], ["Ga", 0.8333, 0.1667, 0.1065], ["N", 0.1667, 0.6667, 0.1196], ["N", 0.3333, 1.0, 0.1196], ["N", 0.1667, 0.1667, 0.1196], ["N", 0.3333, 0.5, 0.1196], ["N", 0.5, 0.8333, 0.1196], ["N", 0.5, 0.3333, 0.1196], ["N", 0.6667, 0.6667, 0.1196], ["N", 0.8333, 1.0, 0.1196], ["N", 0.6667, 0.1667, 0.1196], ["N", 0.8333, 0.5, 0.1196], ["N", 0.0, 0.8333, 0.1196], ["N", 1.0, 0.3333, 0.1196], ["Ga", 0.1667, 0.6667, 0.1598], ["Ga", 0.3333, 1.0, 0.1598], ["Ga", 0.1667, 0.1667, 0.1598], ["Ga", 0.3333, 0.5, 0.1598], ["Ga", 0.5, 0.8333, 0.1598], ["Ga", 0.5, 0.3333, 0.1598], ["Ga", 0.6667, 0.6667, 0.1598], ["Ga", 0.8333, 1.0, 0.1598], ["Ga", 0.6667, 0.1667, 0.1598], ["Ga", 0.8333, 0.5, 0.1598], ["Ga", 0.0, 0.8333, 0.1598], ["Ga", 1.0, 0.3333, 0.1598], ["N", 0.0, 0.5, 0.1729], ["N", 0.1667, 0.8333, 0.1729], ["N", 0.0, 0.0, 0.1729], ["N", 0.1667, 0.3333, 0.1729], ["N", 0.3333, 0.6667, 0.1729], ["N", 0.3333, 0.1667, 0.1729], ["N", 0.5, 0.5, 0.1729], ["N", 0.6667, 0.8333, 0.1729], ["N", 0.5, 0.0, 0.1729], ["N", 0.6667, 0.3333, 0.1729], ["N", 0.8333, 0.6667, 0.1729], ["N", 0.8333, 0.1667, 0.1729], ["Ga", 0.0, 0.5, 0.213], ["Ga", 0.1667, 0.8333, 0.213], ["Ga", 0.0, 0.0, 0.213], ["Ga", 0.1667, 0.3333, 0.213], ["Ga", 0.3333, 0.6667, 0.213], ["Ga", 0.3333, 0.1667, 0.213], ["Ga", 0.5, 0.5, 0.213], ["Ga", 0.6667, 0.8333, 0.213], ["Ga", 0.5, 0.0, 0.213], ["Ga", 0.6667, 0.3333, 0.213], ["Ga", 0.8333, 0.6667, 0.213], ["Ga", 0.8333, 0.1667, 0.213], ["N", 0.1667, 0.6667, 0.2262], ["N", 0.3333, 1.0, 0.2262], ["N", 0.1667, 0.1667, 0.2262], ["N", 0.3333, 0.5, 0.2262], ["N", 0.5, 0.8333, 0.2262], ["N", 0.5, 0.3333, 0.2262], ["N", 0.6667, 0.6667, 0.2262], ["N", 0.8333, 1.0, 0.2262], ["N", 0.6667, 0.1667, 0.2262], ["N", 0.8333, 0.5, 0.2262], ["N", 0.0, 0.8333, 0.2262], ["N", 1.0, 0.3333, 0.2262], ["H", 0.3333, 1.0, 0.2471], ["H", 0.1667, 0.1667, 0.2471], ["H", 0.3333, 0.5, 0.2471], ["H", 0.5, 0.8333, 0.2471], ["H", 0.6667, 0.6667, 0.2471], ["H", 0.6667, 0.1667, 0.2471], ["H", 0.8333, 0.5, 0.2471], ["H", 0.0, 0.8333, 0.2471], ["H", 1.0, 0.3333, 0.2471], ["Zn", 0.695, 0.4718, 0.731], ["Al", 0.9343, 0.9544, 0.7928], ["O", 0.7065, 0.3569, 0.6137], ["Al", 0.8479, 0.9848, 0.943], ["O", 0.1023, 0.8068, 0.7628], ["Zn", 0.0109, 0.9505, 0.8554], ["O", 0.2718, 0.3985, 0.8219], ["O", 0.6952, 0.3912, 0.8536], ["O", 0.3844, 0.1824, 0.6141], ["Zn", 0.3594, 0.4846, 0.6284], ["O", 0.027, 0.523, 0.6113], ["Al", 0.773, 0.2496, 0.6387], ["O", 0.8708, 0.5782, 0.8167], ["O", 0.3475, 0.9949, 0.8032], ["Zn", 0.8015, 0.166, 0.7876], ["Zn", 0.259, 0.9887, 0.836], ["O", 0.2587, 0.0922, 0.7062], ["Zn", 0.7285, 0.9661, 0.8363], ["O", 0.4353, 0.8792, 0.9091], ["Al", 0.972, 0.8413, 0.6337], ["Zn", 0.1443, 0.7083, 0.7339], ["Zn", 0.3738, 0.0249, 0.9462], ["O", 0.9969, 0.8811, 0.7057], ["O", 0.5033, 0.3701, 0.7132], ["O", 0.496, 0.3018, 0.9109], ["O", 0.8358, 0.7906, 0.7755], ["Zn", 0.1502, 0.6712, 0.9452], ["O", 0.3275, 0.6606, 0.962], ["O", 0.1843, 0.8531, 0.9614], ["O", 0.6715, 0.3546, 0.9639], ["O", 0.8455, 0.0352, 0.8045], ["Zn", 0.6698, 0.5407, 0.8386], ["Zn", 0.361, 0.6857, 0.7733], ["O", 0.522, 0.6399, 0.6478], ["O", 0.685, 0.4815, 0.769], ["O", 0.7191, 0.0837, 0.6556], ["O", 0.2272, 0.8421, 0.8629], ["O", 0.0608, 0.1626, 0.678], ["Zn", 0.9139, 0.1415, 0.8812], ["O", 0.3904, 0.5625, 0.916], ["Al", 0.6811, 0.6901, 0.6295], ["O", 0.9822, 0.9747, 0.9626], ["O", 0.0329, 0.9149, 0.8171], ["Zn", 0.2361, 0.0108, 0.774], ["Zn", 0.5123, 0.856, 0.9429], ["O", 0.8756, 0.1556, 0.9619], ["O", 0.6452, 0.8151, 0.6108], ["O", 0.1237, 0.8467, 0.6129], ["O", 0.8275, 0.4761, 0.9145], ["O", 0.4892, 0.5093, 0.9625], ["Al", 0.3432, 0.9414, 0.8898], ["Zn", 0.804, 0.4277, 0.7852], ["O", 0.2685, 0.029, 0.9115], ["Al", 0.5759, 0.2926, 0.6871], ["O", 0.5, 0.6305, 0.7585], ["O", 0.3952, 0.6269, 0.8648], ["O", 0.9854, 0.5299, 0.867], ["O", 0.2226, 0.4485, 0.6654], ["Zn", 0.3956, 0.7574, 0.6936], ["Al", 0.4858, 0.779, 0.6296], ["Al", 0.9187, 0.4419, 0.6932], ["Al", 0.9111, 0.708, 0.6927], ["O", 0.0595, 0.0376, 0.767], ["Zn", 0.7825, 0.7755, 0.8857], ["O", 0.8773, 0.3377, 0.8161], ["O", 0.8349, 0.9488, 0.8645], ["O", 0.2341, 0.3276, 0.7207], ["Al", 0.3415, 0.2492, 0.7261], ["Al", 0.4893, 0.9621, 0.8037], ["O", 0.4258, 0.7773, 0.8056], ["O", 0.0584, 0.3013, 0.7787], ["O", 0.538, 0.483, 0.612], ["Zn", 0.8011, 0.9905, 0.6369], ["Zn", 0.1835, 0.2418, 0.7711], ["Al", 0.4479, 0.5295, 0.8845], ["Zn", 0.3188, 0.6815, 0.8937], ["Zn", 0.2751, 0.9963, 0.6328], ["Zn", 0.9697, 0.862, 0.7441], ["O", 0.2047, 0.5806, 0.7501], ["Zn", 0.1293, 0.9856, 0.9412], ["O", 0.9727, 0.9935, 0.6126], ["Al", 0.3597, 0.1924, 0.8872], ["O", 0.3295, 0.1634, 0.9631], ["O", 0.0524, 0.2444, 0.8536], ["Zn", 0.6457, 0.6236, 0.7821], ["Al", 0.3359, 0.5122, 0.949], ["Zn", 0.4707, 0.5073, 0.6786], ["O", 0.5217, 0.138, 0.7112], ["O", 0.8076, 0.6403, 0.9623], ["Zn", 0.8982, 0.5536, 0.6312], ["Zn", 0.3288, 0.516, 0.7347], ["O", 0.8125, 0.8287, 0.6506], ["O", 0.8574, 0.1968, 0.6135], ["Al", 0.5344, 0.022, 0.6522], ["O", 0.2145, 0.1137, 0.8581], ["O", 0.6722, 0.8611, 0.9639], ["Zn", 0.6728, 0.6867, 0.9468], ["O", 0.8076, 0.2434, 0.8809], ["Al", 0.2241, 0.2823, 0.85], ["O", 0.7647, 0.834, 0.9211], ["Al", 0.9209, 0.4074, 0.896], ["Zn", 0.6163, 0.6802, 0.7261], ["Zn", 0.4949, 0.329, 0.9486], ["Zn", 0.6639, 0.4311, 0.8924], ["O", 0.7556, 0.6534, 0.7122], ["O", 0.9908, 0.614, 0.7075], ["O", 0.9085, 0.396, 0.6578], ["O", 0.6277, 0.5826, 0.8809], ["Zn", 0.4133, 0.6066, 0.8259], ["O", 0.6005, 0.6349, 0.8196], ["Zn", 0.1026, 0.1548, 0.6357], ["Al", 0.5402, 0.325, 0.6293], ["O", 0.3309, 0.2083, 0.7609], ["Al", 0.356, 0.0029, 0.7004], ["O", 0.3513, 0.3493, 0.8764], ["O", 0.9697, 0.1162, 0.9186], ["O", 0.1153, 0.9917, 0.6534], ["O", 0.1581, 0.6971, 0.9069], ["Al", 0.1003, 0.0324, 0.687], ["O", 0.4851, 0.8464, 0.6618], ["O", 0.5995, 0.0512, 0.7755], ["O", 0.6006, 0.2175, 0.654], ["O", 0.4448, 0.1041, 0.8722], ["O", 0.4486, 0.6262, 0.7045], ["O", 0.8248, 0.6808, 0.6119], ["O", 0.4919, 0.9542, 0.6161], ["O", 0.5989, 0.0286, 0.8333], ["O", 0.8164, 0.3035, 0.7582], ["Al", 0.8667, 0.452, 0.8395], ["O", 0.3402, 0.6457, 0.6125], ["O", 0.1808, 0.3278, 0.6148], ["O", 0.9846, 0.5253, 0.9642], ["O", 0.5102, 0.0036, 0.9638], ["Al", 0.1297, 0.3294, 0.692], ["O", 0.5157, 0.378, 0.6623], ["O", 0.0134, 0.3707, 0.7088], ["Al", 0.8248, 0.4974, 0.9499], ["Zn", 0.6263, 0.1624, 0.7437], ["O", 0.0376, 0.3979, 0.9178], ["O", 0.9589, 0.7811, 0.8776], ["Zn", 0.636, 0.1738, 0.8598], ["Zn", 0.0567, 0.329, 0.8179], ["O", 0.3715, 0.999, 0.6654], ["Al", 0.068, 0.7105, 0.8779], ["Zn", 0.0962, 0.4405, 0.6359], ["O", 0.9449, 0.6966, 0.6582], ["O", 0.1795, 0.3565, 0.9603], ["Zn", 0.978, 0.7389, 0.7949], ["Al", 0.0194, 0.2676, 0.9391], ["O", 0.7453, 0.3856, 0.7014], ["Zn", 0.0184, 0.3857, 0.7486], ["O", 0.3142, 0.8424, 0.715]]}, "structure_after_r2scan": {"lattice_angstrom": [[9.567, 5.524, 0.0], [-9.567, 5.524, 0.0], [0.0, 0.0, 48.764]], "sites_fractional": [["Ga", 0.006, 0.5041, 0.5746], ["Ga", 0.1601, 0.833, 0.5766], ["Ga", 0.9954, 0.9976, 0.5758], ["Ga", 0.1705, 0.331, 0.576], ["Ga", 0.3314, 0.6633, 0.5749], ["Ga", 0.3409, 0.1686, 0.5766], ["Ga", 0.507, 0.498, 0.5746], ["Ga", 0.6657, 0.8346, 0.5729], ["Ga", 0.4991, 0.9938, 0.5779], ["Ga", 0.6749, 0.335, 0.575], ["Ga", 0.8337, 0.6677, 0.5739], ["Ga", 0.8411, 0.1759, 0.5772], ["N", 0.1703, 0.6727, 0.5619], ["N", 0.3344, 0.9984, 0.564], ["N", 0.1692, 0.1632, 0.5636], ["N", 0.3372, 0.4968, 0.5627], ["N", 0.4976, 0.8316, 0.5616], ["N", 0.5054, 0.3314, 0.5617], ["N", 0.6676, 0.6679, 0.5611], ["N", 0.833, 0.0054, 0.5625], ["N", 0.6672, 0.1631, 0.5637], ["N", 0.8372, 0.5022, 0.5617], ["N", 0.9972, 0.8346, 0.5612], ["N", 0.0077, 0.3368, 0.562], ["Ga", 0.1673, 0.6682, 0.5223], ["Ga", 0.3337, 0.9995, 0.5234], ["Ga", 0.1673, 0.1661, 0.5229], ["Ga", 0.3337, 0.4994, 0.5225], ["Ga", 0.4991, 0.8336, 0.5221], ["Ga", 0.5005, 0.3327, 0.5221], ["Ga", 0.6668, 0.6666, 0.5216], ["Ga", 0.8338, 0.0016, 0.5225], ["Ga", 0.6664, 0.1653, 0.5231], ["Ga", 0.8338, 0.5003, 0.522], ["Ga", 1.0, 0.8338, 0.5219], ["Ga", 0.0011, 0.3336, 0.5223], ["N", 0.0, 0.5, 0.509], ["N", 0.1667, 0.8333, 0.509], ["N", 0.0, 0.0, 0.509], ["N", 0.1667, 0.3333, 0.509], ["N", 0.3333, 0.6667, 0.509], ["N", 0.3333, 0.1667, 0.509], ["N", 0.5, 0.5, 0.509], ["N", 0.6667, 0.8333, 0.509], ["N", 0.5, 0.0, 0.509], ["N", 0.6667, 0.3333, 0.509], ["N", 0.8333, 0.6667, 0.509], ["N", 0.8333, 0.1667, 0.509], ["Ga", 0.0, 0.5, 0.4689], ["Ga", 0.1667, 0.8333, 0.4689], ["Ga", 0.0, 0.0, 0.4689], ["Ga", 0.1667, 0.3333, 0.4689], ["Ga", 0.3333, 0.6667, 0.4689], ["Ga", 0.3333, 0.1667, 0.4689], ["Ga", 0.5, 0.5, 0.4689], ["Ga", 0.6667, 0.8333, 0.4689], ["Ga", 0.5, 0.0, 0.4689], ["Ga", 0.6667, 0.3333, 0.4689], ["Ga", 0.8333, 0.6667, 0.4689], ["Ga", 0.8333, 0.1667, 0.4689], ["N", 0.1667, 0.6667, 0.4557], ["N", 0.3333, 1.0, 0.4557], ["N", 0.1667, 0.1667, 0.4557], ["N", 0.3333, 0.5, 0.4557], ["N", 0.5, 0.8333, 0.4557], ["N", 0.5, 0.3333, 0.4557], ["N", 0.6667, 0.6667, 0.4557], ["N", 0.8333, 1.0, 0.4557], ["N", 0.6667, 0.1667, 0.4557], ["N", 0.8333, 0.5, 0.4557], ["N", 0.0, 0.8333, 0.4557], ["N", 1.0, 0.3333, 0.4557], ["Ga", 0.1667, 0.6667, 0.4156], ["Ga", 0.3333, 1.0, 0.4156], ["Ga", 0.1667, 0.1667, 0.4156], ["Ga", 0.3333, 0.5, 0.4156], ["Ga", 0.5, 0.8333, 0.4156], ["Ga", 0.5, 0.3333, 0.4156], ["Ga", 0.6667, 0.6667, 0.4156], ["Ga", 0.8333, 1.0, 0.4156], ["Ga", 0.6667, 0.1667, 0.4156], ["Ga", 0.8333, 0.5, 0.4156], ["Ga", 0.0, 0.8333, 0.4156], ["Ga", 1.0, 0.3333, 0.4156], ["N", 0.0, 0.5, 0.4025], ["N", 0.1667, 0.8333, 0.4025], ["N", 0.0, 0.0, 0.4025], ["N", 0.1667, 0.3333, 0.4025], ["N", 0.3333, 0.6667, 0.4025], ["N", 0.3333, 0.1667, 0.4025], ["N", 0.5, 0.5, 0.4025], ["N", 0.6667, 0.8333, 0.4025], ["N", 0.5, 0.0, 0.4025], ["N", 0.6667, 0.3333, 0.4025], ["N", 0.8333, 0.6667, 0.4025], ["N", 0.8333, 0.1667, 0.4025], ["Ga", 0.0, 0.5, 0.3623], ["Ga", 0.1667, 0.8333, 0.3623], ["Ga", 0.0, 0.0, 0.3623], ["Ga", 0.1667, 0.3333, 0.3623], ["Ga", 0.3333, 0.6667, 0.3623], ["Ga", 0.3333, 0.1667, 0.3623], ["Ga", 0.5, 0.5, 0.3623], ["Ga", 0.6667, 0.8333, 0.3623], ["Ga", 0.5, 0.0, 0.3623], ["Ga", 0.6667, 0.3333, 0.3623], ["Ga", 0.8333, 0.6667, 0.3623], ["Ga", 0.8333, 0.1667, 0.3623], ["N", 0.1667, 0.6667, 0.3492], ["N", 0.3333, 1.0, 0.3492], ["N", 0.1667, 0.1667, 0.3492], ["N", 0.3333, 0.5, 0.3492], ["N", 0.5, 0.8333, 0.3492], ["N", 0.5, 0.3333, 0.3492], ["N", 0.6667, 0.6667, 0.3492], ["N", 0.8333, 1.0, 0.3492], ["N", 0.6667, 0.1667, 0.3492], ["N", 0.8333, 0.5, 0.3492], ["N", 0.0, 0.8333, 0.3492], ["N", 1.0, 0.3333, 0.3492], ["H", 0.3333, 1.0, 0.3283], ["H", 0.1667, 0.1667, 0.3283], ["H", 0.3333, 0.5, 0.3283], ["H", 0.5, 0.8333, 0.3283], ["H", 0.6667, 0.6667, 0.3283], ["H", 0.6667, 0.1667, 0.3283], ["H", 0.8333, 0.5, 0.3283], ["H", 0.0, 0.8333, 0.3283], ["H", 1.0, 0.3333, 0.3283], ["Ga", 0.9964, 0.5016, 0.001], ["Ga", 0.1668, 0.8358, 0.9993], ["Ga", 0.9955, 0.995, 0.9998], ["Ga", 0.1634, 0.3318, 0.9993], ["Ga", 0.3309, 0.668, 0.0006], ["Ga", 0.3293, 0.1648, 0.0005], ["Ga", 0.4992, 0.501, 0.0012], ["Ga", 0.6644, 0.8384, 0.0014], ["Ga", 0.4997, 0.0007, 0.0], ["Ga", 0.6651, 0.3322, 0.0011], ["Ga", 0.8312, 0.6647, 0.9996], ["Ga", 0.8352, 0.1648, 0.9983], ["N", 0.1654, 0.6683, 0.0129], ["N", 0.3328, 0.0005, 0.0135], ["N", 0.1615, 0.1651, 0.0125], ["N", 0.3302, 0.4989, 0.0128], ["N", 0.496, 0.8326, 0.0137], ["N", 0.4973, 0.3333, 0.0133], ["N", 0.6657, 0.6692, 0.0127], ["N", 0.8336, 0.0005, 0.0137], ["N", 0.6696, 0.1663, 0.0125], ["N", 0.8302, 0.4998, 0.0143], ["N", 0.9983, 0.8304, 0.0128], ["N", 0.9991, 0.3343, 0.0123], ["Ga", 0.1666, 0.6674, 0.0531], ["Ga", 0.3333, 0.9997, 0.0532], ["Ga", 0.1657, 0.1664, 0.0529], ["Ga", 0.3325, 0.4997, 0.0532], ["Ga", 0.4994, 0.8334, 0.0535], ["Ga", 0.4997, 0.3331, 0.0534], ["Ga", 0.6672, 0.6673, 0.0532], ["Ga", 0.8339, 0.0006, 0.0534], ["Ga", 0.6676, 0.1664, 0.0529], ["Ga", 0.833, 0.5003, 0.0537], ["Ga", 0.9999, 0.8328, 0.053], ["Ga", 0.9996, 0.3331, 0.0528], ["N", 0.0, 0.5, 0.0664], ["N", 0.1667, 0.8333, 0.0664], ["N", 0.0, 0.0, 0.0664], ["N", 0.1667, 0.3333, 0.0664], ["N", 0.3333, 0.6667, 0.0664], ["N", 0.3333, 0.1667, 0.0664], ["N", 0.5, 0.5, 0.0664], ["N", 0.6667, 0.8333, 0.0664], ["N", 0.5, 0.0, 0.0664], ["N", 0.6667, 0.3333, 0.0664], ["N", 0.8333, 0.6667, 0.0664], ["N", 0.8333, 0.1667, 0.0664], ["Ga", 0.0, 0.5, 0.1065], ["Ga", 0.1667, 0.8333, 0.1065], ["Ga", 0.0, 0.0, 0.1065], ["Ga", 0.1667, 0.3333, 0.1065], ["Ga", 0.3333, 0.6667, 0.1065], ["Ga", 0.3333, 0.1667, 0.1065], ["Ga", 0.5, 0.5, 0.1065], ["Ga", 0.6667, 0.8333, 0.1065], ["Ga", 0.5, 0.0, 0.1065], ["Ga", 0.6667, 0.3333, 0.1065], ["Ga", 0.8333, 0.6667, 0.1065], ["Ga", 0.8333, 0.1667, 0.1065], ["N", 0.1667, 0.6667, 0.1196], ["N", 0.3333, 1.0, 0.1196], ["N", 0.1667, 0.1667, 0.1196], ["N", 0.3333, 0.5, 0.1196], ["N", 0.5, 0.8333, 0.1196], ["N", 0.5, 0.3333, 0.1196], ["N", 0.6667, 0.6667, 0.1196], ["N", 0.8333, 1.0, 0.1196], ["N", 0.6667, 0.1667, 0.1196], ["N", 0.8333, 0.5, 0.1196], ["N", 0.0, 0.8333, 0.1196], ["N", 1.0, 0.3333, 0.1196], ["Ga", 0.1667, 0.6667, 0.1598], ["Ga", 0.3333, 1.0, 0.1598], ["Ga", 0.1667, 0.1667, 0.1598], ["Ga", 0.3333, 0.5, 0.1598], ["Ga", 0.5, 0.8333, 0.1598], ["Ga", 0.5, 0.3333, 0.1598], ["Ga", 0.6667, 0.6667, 0.1598], ["Ga", 0.8333, 1.0, 0.1598], ["Ga", 0.6667, 0.1667, 0.1598], ["Ga", 0.8333, 0.5, 0.1598], ["Ga", 0.0, 0.8333, 0.1598], ["Ga", 1.0, 0.3333, 0.1598], ["N", 0.0, 0.5, 0.1729], ["N", 0.1667, 0.8333, 0.1729], ["N", 0.0, 0.0, 0.1729], ["N", 0.1667, 0.3333, 0.1729], ["N", 0.3333, 0.6667, 0.1729], ["N", 0.3333, 0.1667, 0.1729], ["N", 0.5, 0.5, 0.1729], ["N", 0.6667, 0.8333, 0.1729], ["N", 0.5, 0.0, 0.1729], ["N", 0.6667, 0.3333, 0.1729], ["N", 0.8333, 0.6667, 0.1729], ["N", 0.8333, 0.1667, 0.1729], ["Ga", 0.0, 0.5, 0.213], ["Ga", 0.1667, 0.8333, 0.213], ["Ga", 0.0, 0.0, 0.213], ["Ga", 0.1667, 0.3333, 0.213], ["Ga", 0.3333, 0.6667, 0.213], ["Ga", 0.3333, 0.1667, 0.213], ["Ga", 0.5, 0.5, 0.213], ["Ga", 0.6667, 0.8333, 0.213], ["Ga", 0.5, 0.0, 0.213], ["Ga", 0.6667, 0.3333, 0.213], ["Ga", 0.8333, 0.6667, 0.213], ["Ga", 0.8333, 0.1667, 0.213], ["N", 0.1667, 0.6667, 0.2262], ["N", 0.3333, 1.0, 0.2262], ["N", 0.1667, 0.1667, 0.2262], ["N", 0.3333, 0.5, 0.2262], ["N", 0.5, 0.8333, 0.2262], ["N", 0.5, 0.3333, 0.2262], ["N", 0.6667, 0.6667, 0.2262], ["N", 0.8333, 1.0, 0.2262], ["N", 0.6667, 0.1667, 0.2262], ["N", 0.8333, 0.5, 0.2262], ["N", 0.0, 0.8333, 0.2262], ["N", 1.0, 0.3333, 0.2262], ["H", 0.3333, 1.0, 0.2471], ["H", 0.1667, 0.1667, 0.2471], ["H", 0.3333, 0.5, 0.2471], ["H", 0.5, 0.8333, 0.2471], ["H", 0.6667, 0.6667, 0.2471], ["H", 0.6667, 0.1667, 0.2471], ["H", 0.8333, 0.5, 0.2471], ["H", 0.0, 0.8333, 0.2471], ["H", 1.0, 0.3333, 0.2471], ["Zn", 0.6754, 0.4656, 0.7301], ["Al", 0.936, 0.9607, 0.7944], ["O", 0.6957, 0.3431, 0.6133], ["Al", 0.8418, 0.9781, 0.9426], ["O", 0.0927, 0.8075, 0.7627], ["Zn", 0.9993, 0.9379, 0.8573], ["O", 0.2992, 0.3625, 0.8189], ["O", 0.6814, 0.3807, 0.8531], ["O", 0.3804, 0.1883, 0.6146], ["Zn", 0.3269, 0.4891, 0.635], ["O", 0.0258, 0.528, 0.6112], ["Al", 0.7596, 0.2488, 0.6381], ["O", 0.859, 0.5695, 0.816], ["O", 0.3326, 0.9811, 0.8033], ["Zn", 0.7544, 0.14, 0.7896], ["Zn", 0.228, 0.9618, 0.8345], ["O", 0.2409, 0.0816, 0.7068], ["Zn", 0.7164, 0.9494, 0.8361], ["O", 0.4254, 0.859, 0.9071], ["Al", 0.9654, 0.8386, 0.6337], ["Zn", 0.1255, 0.7007, 0.7335], ["Zn", 0.367, 0.0248, 0.9457], ["O", 0.9702, 0.8786, 0.7066], ["O", 0.4875, 0.3555, 0.7117], ["O", 0.4862, 0.2852, 0.9109], ["O", 0.8313, 0.8045, 0.7751], ["Zn", 0.1471, 0.6653, 0.9451], ["O", 0.3239, 0.6557, 0.9617], ["O", 0.1775, 0.846, 0.9611], ["O", 0.6678, 0.3502, 0.9636], ["O", 0.8509, 0.0486, 0.8062], ["Zn", 0.66, 0.5315, 0.8377], ["Zn", 0.3334, 0.6679, 0.7735], ["O", 0.5107, 0.6313, 0.6476], ["O", 0.6964, 0.4994, 0.7676], ["O", 0.7128, 0.08, 0.6528], ["O", 0.2139, 0.8262, 0.8627], ["O", 0.0431, 0.1565, 0.6779], ["Zn", 0.9114, 0.1355, 0.8803], ["O", 0.3775, 0.5491, 0.9152], ["Al", 0.6682, 0.6726, 0.6281], ["O", 0.9746, 0.9649, 0.9621], ["O", 0.0184, 0.9019, 0.8188], ["Zn", 0.2363, 0.0161, 0.7737], ["Zn", 0.5049, 0.85, 0.9416], ["O", 0.8724, 0.1501, 0.9615], ["O", 0.6405, 0.8074, 0.6107], ["O", 0.1206, 0.853, 0.6124], ["O", 0.8172, 0.4643, 0.914], ["O", 0.486, 0.5069, 0.962], ["Al", 0.3346, 0.9266, 0.8889], ["Zn", 0.7897, 0.4153, 0.7838], ["O", 0.2586, 0.0128, 0.9113], ["Al", 0.5692, 0.2839, 0.687], ["O", 0.4856, 0.6215, 0.7599], ["O", 0.3689, 0.5953, 0.8631], ["O", 0.9713, 0.5178, 0.8664], ["O", 0.1841, 0.4403, 0.6643], ["Zn", 0.3825, 0.7507, 0.6926], ["Al", 0.4834, 0.7775, 0.6292], ["Al", 0.9029, 0.4362, 0.6946], ["Al", 0.8914, 0.7068, 0.6924], ["O", 0.0705, 0.0525, 0.7709], ["Zn", 0.7677, 0.7617, 0.8857], ["O", 0.8466, 0.3167, 0.8162], ["O", 0.8232, 0.9382, 0.8647], ["O", 0.2224, 0.3242, 0.7191], ["Al", 0.3251, 0.2436, 0.7259], ["Al", 0.4679, 0.9405, 0.8029], ["O", 0.4057, 0.7566, 0.8059], ["O", 0.0874, 0.3281, 0.7813], ["O", 0.5525, 0.4907, 0.6113], ["Zn", 0.7862, 0.97, 0.6409], ["Zn", 0.2246, 0.2697, 0.782], ["Al", 0.4325, 0.5112, 0.884], ["Zn", 0.3017, 0.66, 0.8924], ["Zn", 0.2683, 0.0012, 0.6329], ["Zn", 0.9792, 0.8844, 0.7452], ["O", 0.1914, 0.5748, 0.7481], ["Zn", 0.1113, 0.9608, 0.9394], ["O", 0.9597, 0.9886, 0.6133], ["Al", 0.3498, 0.1762, 0.887], ["O", 0.3274, 0.1622, 0.963], ["O", 0.0519, 0.2379, 0.8518], ["Zn", 0.6437, 0.631, 0.7822], ["Al", 0.331, 0.5068, 0.9487], ["Zn", 0.528, 0.5397, 0.681], ["O", 0.507, 0.1225, 0.71], ["O", 0.8046, 0.6352, 0.9617], ["Zn", 0.9083, 0.5617, 0.6334], ["Zn", 0.3176, 0.5125, 0.7326], ["O", 0.7979, 0.8101, 0.6514], ["O", 0.8724, 0.2264, 0.6139], ["Al", 0.5245, 0.0161, 0.6518], ["O", 0.2028, 0.0953, 0.8586], ["O", 0.6663, 0.858, 0.9635], ["Zn", 0.668, 0.6819, 0.947], ["O", 0.7988, 0.2312, 0.8795], ["Al", 0.2207, 0.2646, 0.8485], ["O", 0.7569, 0.827, 0.9209], ["Al", 0.909, 0.3948, 0.8951], ["Zn", 0.6064, 0.6842, 0.7288], ["Zn", 0.4917, 0.3258, 0.9481], ["Zn", 0.6516, 0.4178, 0.8919], ["O", 0.7171, 0.6365, 0.7065], ["O", 0.9633, 0.608, 0.7087], ["O", 0.8864, 0.3955, 0.6587], ["O", 0.6135, 0.5699, 0.8809], ["Zn", 0.408, 0.59, 0.8246], ["O", 0.6037, 0.6415, 0.8203], ["Zn", 0.0912, 0.151, 0.6358], ["Al", 0.5404, 0.3312, 0.629], ["O", 0.3364, 0.2124, 0.7607], ["Al", 0.3391, 0.9927, 0.6997], ["O", 0.3395, 0.3312, 0.8766], ["O", 0.9645, 0.1075, 0.918], ["O", 0.105, 0.9903, 0.6539], ["O", 0.1457, 0.6807, 0.9068], ["Al", 0.0833, 0.0274, 0.6874], ["O", 0.4843, 0.8443, 0.6618], ["O", 0.5703, 0.0246, 0.7733], ["O", 0.5874, 0.2061, 0.6545], ["O", 0.4384, 0.0905, 0.8724], ["O", 0.4462, 0.6285, 0.7044], ["O", 0.8273, 0.6813, 0.612], ["O", 0.4896, 0.9516, 0.6156], ["O", 0.592, 0.0177, 0.8306], ["O", 0.8006, 0.2806, 0.7594], ["Al", 0.8525, 0.4423, 0.8387], ["O", 0.3369, 0.648, 0.6122], ["O", 0.1785, 0.3238, 0.6148], ["O", 0.9798, 0.5182, 0.9637], ["O", 0.5003, 0.9956, 0.9627], ["Al", 0.1118, 0.3243, 0.6918], ["O", 0.5506, 0.4, 0.6621], ["O", 0.997, 0.3636, 0.7101], ["Al", 0.8205, 0.4912, 0.9493], ["Zn", 0.6166, 0.1514, 0.7416], ["O", 0.0276, 0.385, 0.9164], ["O", 0.9482, 0.7698, 0.8796], ["Zn", 0.626, 0.1615, 0.8583], ["Zn", 0.003, 0.2737, 0.8162], ["O", 0.3585, 0.9882, 0.6647], ["Al", 0.0554, 0.6969, 0.8782], ["Zn", 0.0508, 0.3986, 0.633], ["O", 0.9505, 0.7049, 0.6593], ["O", 0.1744, 0.3517, 0.9599], ["Zn", 0.9621, 0.7304, 0.7935], ["Al", 0.0147, 0.2598, 0.9385], ["O", 0.7301, 0.3648, 0.7048], ["Zn", 0.0098, 0.3648, 0.75], ["O", 0.293, 0.8299, 0.7134]]}, "definitions": "The barrier for holes is the channel's valence edge less the insulator's, and that for electrons is the insulator's conduction edge less the channel's. By our own rule, the glass's valence edge passes over one filled level for every 20 anions, which in oxides usually puts it 0.2 to 0.7 eV under the highest, and with nitrogen can put it further. Its conduction edge passes over up to as many empty levels that are spread over fewer than ten atoms.", "run_times": ["r²SCAN and HSE06 on the channel's crystal (4 atoms): 11 s on 16 vCPUs (Intel Xeon).", "melt, quench and vibrations of the glass with PET-MAD, 6 runs (132 atoms): 1,769 to 4,527 s each on 4 vCPUs (AMD EPYC, Intel Xeon).", "r²SCAN relaxation of the glass in the DFT code, 6 runs (132 atoms): 262 to 813 s each on 16 vCPUs (Intel Xeon).", "levels of the glass in the DFT code, once with HSE06 and twice with dielectric-dependent PBE0, 6 runs (132 atoms): 365 to 1,210 s each on 16 vCPUs (AMD EPYC, Intel Xeon).", "melt and quench of the insulator on the channel with PET-MAD, 10 runs (320 atoms): 1,174 to 2,878 s each on 16 vCPUs (AMD EPYC, Intel Xeon).", "r²SCAN relaxation of the stack in the DFT code, 10 runs (410 atoms): 334 to 1,357 s each on 16 vCPUs (Intel Xeon)."]}